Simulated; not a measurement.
{"material": "amorphous Zn₅₅Sn₄₅ oxide", "family": "amorphous oxide semiconductors", "design": {"base": "Sn", "second": "Zn", "second_percent": 55, "third": null, "third_percent": 0, "fourth": null, "fourth_percent": 0}, "nominal_atomic_percent": {"O": 59.18, "Sn": 18.37, "Zn": 22.45}, "method": "The learned potential PET-MAD-S 1.6 cooled 6 melts of about 98 atoms (starting temperature 2800 to 3500 K) at 62 to 77 K/ps, with its pressure corrected to DFT's, to 45% of their starting temperature, and then to 300 K in a few ps. r²SCAN+rVV10 then relaxed each glass's atoms and volume at 0 K. Springs kept the hot anions from pairing. So fast a quench leaves more disorder than a real glass has, and the composition may really crystallise or unmix. VASP then calculated the cells in r²SCAN+rVV10 at one k-point, without spin. A cell counts as relaxed if no force is over 0.15 eV/Å. A learned potential proposes how the ions follow a strain or a field, and directions in which it slides are pinned. That can leave one cell's modulus a fifth too high. The moduli are Voigt's averages, an upper bound. Neighbours are counted within 1.32 times the cation's usual distance to its three nearest anions, and their means are over the cations. The mean bond length averages each kind of bond's median. The formation energy is from the elements' crystals and molecules, whose runs had their own cutoff and k-meshes, with no correction. The electrons' responses are plain r²SCAN's. ε∞ is from our DFT code, by perturbation theory on a 3×3×3 mesh, with the cells as VASP had relaxed them. The ions' part of κ is VASP's, with Born charges from a finite field at one k-point. The spectrum is VASP's, of independent electrons on a 3×3×3 mesh, with the empty bands raised by HSE06's shift. Tauc's line is fitted where α is 30,000 to 200,000 per cm, and no gap is given where it ends well below the cells' lowest transitions. The index is at 633 nm, from our DFT code's ε∞, with that spectrum's dispersion.", "check_against_measurements": {"summary": "Against measurements on dense films and bulk glasses of oxides and oxynitrides, this method's mean error, and its root-mean-square error in a change, were: density 1% low and 5% (45 cases); Young's modulus 18% low and 21% (29 cases); index 1% high and 3% (34 cases); dielectric constant κ 3% low and 37% (76 cases); Tauc gap 13% low and 23% (31 cases, and 1 with no value). Over amorphous materials of all sorts, they were 1% high and 2% for 50 bond lengths, and 1% high and 13% for 53 coordination numbers. No formation energy or thermal conductivity was compared. Those cases had ε∞ from VASP's finite field at one k-point, so the index and κ with our DFT code's ε∞ haven't been compared with measurements.", "properties": {"density": {"bar": "met", "least_change_taken_as_resolved": "12%"}, "Young's modulus": {"bar": "missed, with an error in a change of 21% (23% among films), against a bar of 11% and 64% for predicting no change", "least_change_taken_as_resolved": "26%"}, "refractive index": {"bar": "missed, with an error in a change of 4.1% among films, against a bar of 3.5% and 19% for predicting no change", "least_change_taken_as_resolved": "7%"}, "dielectric constant κ": {"bar": "missed, with an error in a change of 37% (45% among films), against a bar of 15% and 90% for predicting no change", "least_change_taken_as_resolved": "57%"}, "mean bond length": {"bar": "missed, with an error in a change of 2.7% among films, against a bar of 2% and 22% for predicting no change", "least_change_taken_as_resolved": "4%"}, "mean coordination number": {"bar": "missed, with an error in a change of 13% (15% among films), against a bar of 10% and 69% for predicting no change", "least_change_taken_as_resolved": "17%"}}}, "density_g_per_cm3": {"mean": 6.23, "standard_error": 0.034, "cells": 6}, "youngs_modulus_gpa": {"mean": 110.391, "standard_error": 3.782, "cells": 6}, "refractive_index": {"mean": 2.135, "standard_error": 0.017, "cells": 4}, "static_dielectric_constant": {"mean": 14.695, "standard_error": 0.548, "cells": 4}, "mean_coordination": {"mean": 5.075, "standard_error": 0.025, "cells": 6}, "mean_bond_length_angstrom": {"mean": 2.041, "standard_error": 0.002, "cells": 6}, "formation_energy_ev_per_atom": {"mean": -1.677, "standard_error": 0.003, "cells": 6}, "reuss_lower_bound_on_youngs_modulus_gpa": 97.352, "neighbours": {"O": {"Sn": {"number": 1.779, "median_distance_angstrom": 2.06}, "Zn": {"number": 1.721, "median_distance_angstrom": 2.021}}, "Sn": {"O": {"number": 5.731, "median_distance_angstrom": 2.06}}, "Zn": {"O": {"number": 4.538, "median_distance_angstrom": 2.021}}}, "notes_on_the_results": {"remarks": ["HSE06's highest filled and lowest empty levels at Γ, which may be a defect's, lie 1.93, 2.20, 2.24, 2.33 eV apart in the cells. It puts the six levels on each side of the gap 1.20 eV further apart, on average, than r²SCAN does.", "No Tauc gap is given, since the fitted line ends below the cells' lowest transitions.", "The cells' own indices are 2.180, 2.140, 2.107, 2.113, and those cells' mean density is 6.211 g/cm³."]}, "run_times": ["r²SCAN response to a field in our DFT code, 4 runs (98 atoms): 26 to 29 s each on one H100."]}